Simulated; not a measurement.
{"formula": "AuGaTe3", "space_group": "P-1", "property": "electric field gradients and quadrupole couplings", "method": {"name": "r²SCAN+rVV10", "program": "dft", "known_error": "These runs use's own PAW data, which differ from the ground state's."}, "notes": ["The gradients are for atoms at rest. Vzz is the tensor's principal value of largest size. A coupling is the size of eQVzz/h, for the isotope's tabulated quadrupole moment Q (Stone, IAEA, INDC(NDS)-0833, 2021). A site's number counts its element's sites in the structure's order.", "Spin–orbit coupling is left out, which can move the gradients at and beside Au and Te. In our tests it moved some heavy elements' by next to nothing, and Bi's in Bi₂Se₃ by over half."], "caution": "Some of these results are doubtful; see the notes after them.", "values": {"sites": {"Au": {"Vzz_1e21_V_per_m2": 23.4, "asymmetry": 0.35, "Vzz_axis": "at 88° to its shortest bond (to Te)", "isotope": "197Au", "quadrupole_coupling_size_MHz": 310, "highest_NQR_line_MHz": 158}, "Ga": {"Vzz_1e21_V_per_m2": -4.46, "asymmetry": 0.44, "isotope": "69Ga", "quadrupole_coupling_size_MHz": 18.4, "highest_NQR_line_MHz": 9.52}, "Te1": {"Vzz_1e21_V_per_m2": 18.5, "asymmetry": 0.62}, "Te2": {"Vzz_1e21_V_per_m2": 22.5, "asymmetry": 0.77}, "Te3": {"Vzz_1e21_V_per_m2": -39.2, "asymmetry": 0.44}}}, "structure": {"cell": {"a": 6.793, "b": 7.079, "c": 7.012, "alpha": 67.33, "beta": 85.79, "gamma": 74.77}, "sites": [["Au", "2i", 0.0202, 0.1955, 0.1492], ["Ga", "2i", 0.1764, 0.2917, 0.5802], ["Te", "2i", 0.1971, 0.6692, 0.5599], ["Te", "2i", 0.2578, 0.9694, 0.9386], ["Te", "2i", 0.3368, 0.3168, 0.2265]], "relaxed_in": "r²SCAN+rVV10", "starting_structure": "a calculated one from the Alexandria database"}, "ground_state": {"method": "r²SCAN+rVV10", "program": "dft", "energy_above_hull_meV_per_atom": 81, "magnetic_order": "none"}, "notes_on_the_results": {"notes": ["By Löwdin's projections in the DFT code, Au's d orbitals hold 9.60 electrons, and dxy + dx²−y² − (dxz + dyz)/2 − dz² is −0.27, with z along the axis of Vzz. These counts move charge from anions to cations, so they compare only between sites with like neighbours, and to about 0.03 electron. A positive imbalance makes Vzz more positive, but uneven p orbitals, which aren't counted, often outweigh it.", "The gradient at Au is less sure than the known error says. Those of linear gold(I) were 11 to 38% too small, and those of square-planar gold(III) up to 1.9 mm/s off, most of all where the measured one is near zero.", "At Ga, Te1, Te2 and Te3, a coarser mesh of k-points may change the gradient by up to a quarter, or by 0.04 × 10²¹ V/m² where it is small.", "The remaining notes are on the crystal's structure and ground state.", "The ground state's bands, in r²SCAN+rVV10, touch or overlap only slightly, and that functional can close a real gap."]}, "run_times": {"this_property": ["r²SCAN+rVV10 single point with electric field gradients (10 atoms, 1,440 k-points): 3.2 min on 16 vCPUs (Intel Xeon).", "r²SCAN+rVV10 single point with electric field gradients on a coarser k-mesh as a check (10 atoms, 640 k-points): 66 s on 16 vCPUs (Intel Xeon).", "r²SCAN+rVV10 single point (10 atoms, 144 k-points): 19 s on 16 vCPUs (AMD EPYC).", "Together these used 73 vCPU-minutes."]}}